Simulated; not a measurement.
{"formula": "Y2Rh3Ir2B4", "space_group": "Fmmm", "property": "Bader charges", "method": {"name": "r²SCAN, with Bader's analysis of the density", "program": "our DFT code", "known_error": "In our tests on over 100 crystals, our DFT code's and VASP's mean charges of an element differed by 0.01 e in the median, and by about 0.3 e at most, in perchlorates, where our DFT code's match a calculation with all the electrons."}, "notes": ["Sites are numbered by element in the order of the structure's list, and are given only where an element's atoms differ by 0.05 e or more.", "A Bader charge is not an oxidation state: in a salt it's usually smaller, and in an alloy it also counts how the atoms share the space.", "Our own script averages the atoms' charges, and gives any maximum of the density on a bond between two like atoms of a non-metal or metalloid to those atoms.", "Electrons between the atoms, as in an electride, count as an atom's unless the density has a maximum there.", "The values leave out spin–orbit coupling."], "structure": {"cell": {"a": 5.444, "b": 9.714, "c": 11.333}, "sites": [["Y", "8i", 0, 0, 0.3585], ["Rh", "4a", 0, 0, 0], ["Rh", "8e", 0.25, 0.25, 0], ["Ir", "8f", 0.25, 0.25, 0.25], ["B", "16m", 0, 0.1548, 0.1336]], "relaxed_in": "r²SCAN", "starting_structure": "a calculated one from the Open Quantum Materials Database"}, "values": {"mean_charges_e": {"Y": 1.79, "Rh": -0.49, "Ir": -1.0, "B": -0.03}, "charges_of_unlike_sites_e": {"Rh1": -0.71, "Rh2": -0.37}, "mean_basin_volumes_Å3": {"Y": 14.4, "Rh": 16.7, "Ir": 18.9, "B": 8.3}}, "ground_state": {"method": "r²SCAN", "program": "our DFT code", "energy_above_hull_meV_per_atom": 2, "magnetic_order": "none"}, "run_times": {"this_property": ["Our DFT code, r²SCAN single point with Bader charges (11 atoms, 9×9×9 k-mesh): 31 s on 16 vCPUs (AMD EPYC)."]}}